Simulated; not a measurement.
{"formula": "Au2ScO4", "space_group": "C2/c", "property": "relaxed structure and formation energy", "method": {"name": "r²SCAN", "program": "our DFT code", "known_error": "On oxides and halides in our tests, it missed measured formation enthalpies by 0.07 eV per atom and volumes by 1% on average. Its competing phases and elements may have used any of our builds. Put on one zero, their energies agreed within 0.13 meV per atom in nine of ten, but about one magnetic run in fifty ended in another state."}, "notes": ["A learned potential took the relaxation's first steps, and DFT finished it. No distortion of lower symmetry was looked for, except any that an order of spins or orbitals brings, so the crystal may be unstable against one.", "The values with spin–orbit coupling rest on a further run, with no atom moved and the spins started along c. All the others leave it out. In our tests on six compounds, our DFT code and VASP differed by 0.01 eV per atom on average in the coupling's effect on the formation energy.", "The hull is built from a list of measured and predicted phases of these elements, in the same method. Most of those were relaxed by a learned potential and then loosely by DFT, which in a few left the potential's cell as it was.", "In our tests the cohesive energies of 22 transition metals missed by 0.4 eV per atom on average, and a compound carries its elements' errors in proportion.", "A label such as Au1 counts that element's sites, in the structure's order.", "The formation energy is relative to fcc Au, hcp Sc (ferromagnetic in r²SCAN, unlike the real metal; the moments lower that metal by about 40 meV per Sc atom) and O₂ molecules.", "Our list of phases has no other structure of this formula, so none was compared.", "Its gap is called direct or indirect in the zone of the magnetic cell, which is twice as large as the crystal's primitive cell and folds its bands.", "r²SCAN can choose the wrong magnetic order, or give one to a crystal that really has none."], "caution": "Some of these results are doubtful; see the notes after them.", "values": {"formation_energy_eV_per_atom": -1.346, "energy_above_hull_meV_per_atom": 131, "cohesive_energy_eV_per_atom": 4.52, "band_gap_eV": 0.62, "gap_is_direct": false, "least_direct_gap_eV": 0.69, "density_g_per_cm3": 10.05, "volume_Å3_per_atom": 11.87, "magnetic_order": "antiferromagnetic", "kind_of_order_is_decided_in_this_method": true, "net_moment_μB_per_formula_unit": 0.0, "formation_energy_with_spin_orbit_eV_per_atom": -1.362, "band_gap_with_spin_orbit_eV": 0.6, "dimensions_of_bonding": 3, "is_polar": false, "nearest_neighbours_Å": {"Au–O": 2.01, "Sc–O": 2.2}, "neighbours": {"Au1": "4 O (2 at 2.16 and 2 at 2.17 Å) and 2 Au at 2.88 Å [AuO₄ square, angles 76 to 104°]", "Au2": "4 O (2 at 2.01 and 2 at 2.03 Å) and 2 Au at 2.95 Å [AuO₄ square, angles 79 to 101°]", "Sc": "8 O at 2.20 to 2.38 Å", "O1": "2 Au at 2.03 and 2.17 Å and 2 Sc at 2.20 and 2.38 Å", "O2": "2 Au at 2.01 and 2.16 Å and 2 Sc at 2.23 and 2.36 Å"}, "shortest_distances_of_other_pairs_Å": {"Au–Sc": 3.39, "Sc–Sc": 3.79}, "lowest_mixture_of_other_formulas": [{"formula": "Au3ScO6", "space_group": "C2/m", "share_of_atoms": 0.794, "formation_energy_eV_per_atom": -1.09, "structure_is_by_analogy": true}, {"formula": "Sc2O3", "space_group": "Ia-3", "share_of_atoms": 0.159, "formation_energy_eV_per_atom": -3.857, "structure_is_from": "the Materials Project"}, {"formula": "Au", "share_of_atoms": 0.048}], "energy_above_that_mixture_meV_per_atom": 131}, "structure": {"cell": {"a": 8.04, "b": 9.795, "c": 5.752, "beta": 132.81}, "sites": [["Au", "4a", 0, 0, 0], ["Au", "4c", 0.25, 0.25, 0], ["Sc", "4e", 0, 0.3741, 0.25], ["O", "8f", 0.1666, 0.4281, 0.0788], ["O", "8f", 0.1848, 0.184, 0.2613]], "relaxed_in": "r²SCAN", "before_relaxation": {"source": "a guess, made by putting other elements into another crystal's structure, and relaxing or resizing it with learned potentials", "space_group": "C2/c", "cell": {"a": 8.046, "b": 9.788, "c": 5.78, "beta": 133.2}, "sites": [["Au", "4a", 0, 0, 0], ["Au", "4c", 0.25, 0.25, 0], ["Sc", "4e", 0, 0.3737, 0.25], ["O", "8f", 0.1676, 0.4299, 0.0816], ["O", "8f", 0.1818, 0.1845, 0.2612]]}}, "notes_on_the_results": {"notes": ["Through its 4 O, each Au shares edges with 2 Sc, and corners with 4 Au (Au–O–Au 99 to 101°) and 4 Sc. Through its 8 O, Sc shares edges with 4 Au and 4 Sc, and corners with 8 Au.", "The relaxed crystal is itself among the listed phases, one built by analogy with a form of Cu₂ScO₄.", "Without a U, the gap in r²SCAN of a compound with moments on an open d shell can be several times too narrow."]}, "run_times": {"relaxation_and_ground_state": ["The learned potential PET-MAD, first guess at the structure, which DFT may not use (14 atoms): 15 s on 4 vCPUs (AMD EPYC).", "Our DFT code, r²SCAN single point, 8 runs (14 atoms): from 7 s (75 k-points, light settings) to 13 s (60 k-points, spin-polarised) on 4 vCPUs (AMD EPYC), summing to 90 s.", "Our DFT code, r²SCAN single point, 12 runs (spin-polarised): from 9 s (28 atoms, 36 k-points, light settings) to 31 s (28 atoms, 126 k-points) on 16 vCPUs, summing to 3.2 min.", "Our DFT code, r²SCAN relaxation (14 atoms, 5×5×5 k-mesh, spin-polarised, 10 steps): 26 s on 16 vCPUs (AMD EPYC).", "Our DFT code, r²SCAN single point with band energies, 3 runs (28 atoms, spin-polarised): from 10 s (36 k-points, bands at 13 k-points) to 57 s (126 k-points, bands at 132 k-points) on 16 vCPUs (AMD EPYC), summing to 93 s.", "Our DFT code, r²SCAN+SOC single point with band energies (28 atoms, 36 k-points, bands at 13 k-points): 32 s on 16 vCPUs (AMD EPYC).", "Together these used 99 vCPU-minutes."]}}